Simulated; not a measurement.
{"formula": "SnSiO3", "space_group": "P2/c", "property": "effective masses", "method": {"name": "r²SCAN without spin–orbit coupling or phonons, as the bare bands' conductivity masses, averaged over each edge's carriers at 300 K", "program": "The DFT code and BoltzTraP2 26.3.1", "known_error": "We have no test on bands as narrow as its holes', whose masses depend strongly on the functional, and whose real carriers often hop as small polarons, while in our tests the electrons' masses of 12 semiconductors were 8% off HSE06's."}, "notes": ["A carrier's mass is the harmonic mean over directions.", "The distance to the next band is the least at one k-point, among the states within 0.1 eV of the edge.", "Values are capped at 50 mₑ. A heavier mass is only rough, and the interpolation's noise can make it far too light.", "Coordinates of k are in the reciprocal axes of the conventional cell.", "The remaining notes are on the crystal's structure and ground state.", "The gap in r²SCAN is typically 20 to 30% too narrow, by our tests."], "structure": {"cell": {"a": 11.492, "b": 6.965, "c": 13.044, "beta": 121.28}, "sites": [["Sn", "4g", 0.1314, 0.4574, 0.1754], ["Sn", "4g", 0.2191, 0.1782, 0.8918], ["Sn", "4g", 0.4254, 0.1276, 0.3305], ["Si", "4g", 0.1443, 0.0936, 0.5994], ["Si", "4g", 0.2542, 0.3205, 0.4525], ["Si", "4g", 0.4607, 0.3705, 0.843], ["O", "2a", 0, 0, 0], ["O", "2f", 0.5, 0.724, 0.25], ["O", "4g", 0.1257, 0.2273, 0.6944], ["O", "4g", 0.1527, 0.4677, 0.3476], ["O", "4g", 0.188, 0.2468, 0.5296], ["O", "4g", 0.253, 0.0732, 0.1667], ["O", "4g", 0.2862, 0.1359, 0.3946], ["O", "4g", 0.3563, 0.4505, 0.2824], ["O", "4g", 0.3943, 0.4402, 0.541], ["O", "4g", 0.3967, 0.1991, 0.8823]], "relaxed_in": "r²SCAN", "starting_structure": "a calculated one from the Materials Project"}, "values": {"electron_mass_mₑ": 1.5, "electron_masses_by_direction_mₑ": {"along b": 0.71, "at 15° from the normal to the ab plane": 2.3, "at 15° from a": 7.3}, "electron_density_of_states_mass_mₑ": 2.9, "effective_density_of_conduction_states_at_300_K_per_cm3": 1.2e+20, "conduction_bottom_at": "zone-boundary point k = (0, 0.5, 0)", "distance_to_the_next_conduction_band_eV": 0.0, "hole_mass_mₑ": 3.6, "hole_masses_by_direction_mₑ": {"along b": 1.8, "along c": 3.8, "normal to the bc plane": "over 50"}, "hole_density_of_states_mass_mₑ": 4.7, "effective_density_of_valence_states_at_300_K_per_cm3": 2.6e+20, "valence_top_at": "zone-boundary point k = (0, 0.5, 0)", "distance_to_the_next_valence_band_eV": 0.0}, "ground_state": {"method": "r²SCAN", "program": "dft", "energy_above_hull_meV_per_atom": 38, "magnetic_order": "none"}, "notes_on_the_results": {"notes": ["Holes, whose edge lies at the zone-boundary point k = (0, 0.5, 0): 1.81 mₑ along b, 3.79 along c and 57 normal to the bc plane, with a harmonic mean of 3.59. Their density-of-states mass, with all bands and valleys, is 4.72 mₑ. At the edge's own wavevector, the next band lies 0.22 eV lower. Among the states within 0.1 eV of the edge, that vertical distance falls to zero."]}, "run_times": {"this_property": ["r²SCAN single point with band energies, 7 runs (60 atoms, 12 k-points): from 10 s (bands at 1 k-point) to 2.5 min (bands at 320 k-points) on 16 vCPUs, summing to 9.2 min.", "BoltzTraP2, band interpolation and Boltzmann transport (60 atoms, 6 bands, 452 irreducible k-points): 7 s on 4 vCPUs (AMD EPYC).", "Together these used 2.4 vCPU-hours."]}}